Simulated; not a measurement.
{"formula": "Sc4Co3Rh", "space_group": "Pmmm", "property": "magnetic moments under pressure", "method": {"name": "r²SCAN, from cells of slightly less and more volume with the shape and atoms relaxed, at 0 K", "program": "dft", "known_error": "In our tests of r²SCAN on three strongly magnetic metals, the net moment's fall with pressure was within 12% of the measured one in two of them, but three times too small in YFe₂, and in 29 crystals whose d ln m/d ln V was 1 or more, another meta-GGA found no magnetic order in half, and typically differed by a factor of two in the rest."}, "notes": ["The remaining notes are on the crystal's structure and ground state.", "r²SCAN puts the magnetic metals Cr, Fe and Co too low in energy beside many of their compounds, so one that has been made can seem unstable, most of all where that element is among its competing phases.", "r²SCAN can give a metal moments that are too large, or that the real one lacks, and can choose the wrong order."], "caution": "The crystal's structure or ground state is in some doubt; see the notes after the results.", "values": {"log_moment_slope_with_log_volume": 1.92, "hydrostatic_bulk_modulus_GPa": 110}, "structure": {"cell": {"a": 3.172, "b": 4.458, "c": 8.931}, "sites": [["Sc", "1a", 0, 0, 0], ["Sc", "1c", 0, 0, 0.5], ["Sc", "2r", 0, 0.5, 0.2455], ["Co", "1f", 0.5, 0.5, 0], ["Co", "2s", 0.5, 0, 0.2489], ["Rh", "1h", 0.5, 0.5, 0.5]], "relaxed_in": "r²SCAN", "starting_structure": "a calculated one from the Alexandria database"}, "ground_state": {"method": "r²SCAN", "program": "dft", "energy_above_hull_meV_per_atom": 4, "magnetic_order": "antiferromagnetic"}, "notes_on_the_results": {"notes": ["With 2% less and more volume (steps of 0.02 in ln V), and the shape and atoms relaxed, in the same magnetic order, the pressure changes by +2.30 and −2.11 GPa, which is a bulk modulus of 110 GPa. Each 1% of volume changes a by 0.33%, b by 0.32% and c by 0.34%.", "The integral of the spin density's size, which is 0.67 μB per atom, changes by −3.88% when squeezed and by +3.78% when stretched, so d ln m/d ln V is 1.92.", "The remaining notes are on the crystal's structure and ground state.", "In its magnetic order, a distortion strains the crystal by up to 0.9% and shifts atoms by up to 0.02 Å, which is averaged out in the structure that is given."]}, "run_times": {"this_property": ["r²SCAN relaxation in a fixed cell, 7 runs (16 atoms, 352 k-points, spin-polarised): from 62 s to 1.9 min (both of those: 3 steps) on 16 vCPUs (AMD EPYC), summing to 10 min."]}}